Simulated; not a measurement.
{"formula": "HgCl", "space_group": "I4/mmm", "property": "the cohesive energy, and the share of it that comes from correlation", "method": {"name": "AFQMC on cohesion, starting from the crystal as relaxed in r²SCAN+rVV10", "program": "Our DFT code; VASP 6.6.1", "as_run": ["Our DFT code calculated the energy by auxiliary-field quantum Monte Carlo (AFQMC) for the structure that r²SCAN+rVV10 relaxed, in a supercell of 8 atoms at one k-point, with a basis made from PBEsol's orbitals. VASP carried it to the infinite crystal by the random-phase approximation (RPA) on Hartree–Fock orbitals."], "by_quantity": ["cohesive energy: AFQMC"], "in_general": "Auxiliary-field quantum Monte Carlo (AFQMC), without a constraint, in a supercell of up to 168 electrons, carried to the infinite crystal by Hartree–Fock and the random-phase approximation (RPA). It leaves out vibrations and spin–orbit coupling. Our DFT code does the random walk, with harder atomic datasets than a ground state's, at their own cutoff. VASP gives Hartree–Fock and the RPA. Our own scripts choose the supercells, extrapolate in the basis and the k-mesh, and add the parts.", "caveats": ["The error is judged from tests against measurements, the walk's noise and the supercell's shape."]}, "notes": ["Our DFT code calculated the energy by auxiliary-field quantum Monte Carlo (AFQMC) for the structure that r²SCAN+rVV10 relaxed, in a supercell of 8 atoms at one k-point, with a basis made from PBEsol's orbitals. VASP carried it to the infinite crystal by the random-phase approximation (RPA) on Hartree–Fock orbitals.", "The error is judged from tests against measurements, the walk's noise and the supercell's shape. Much of it cancels between two forms of one formula, whose corrections have differed by about 0.02 eV per atom in our runs. The walk had 247 orbitals, and was carried to a complete basis by walking with more for each electron in a cell of 4 atoms. The last part of that way is by a rule that we fitted on smaller crystals and free atoms. It adds 0.73 eV per atom to the crystal's energy, which the free atoms' calculated part largely cancels."], "caution": "Some of these results are doubtful; see the notes after them.", "values": {"cohesive_energy_by_AFQMC_in_eV_per_atom": 1.65, "correction_by_AFQMC_to_the_cohesive_energy_in_eV_per_atom": -0.12, "share_of_the_cohesive_energy_that_comes_from_correlation_in_%": 51}, "structure": {"cell": {"a": 4.411, "c": 11.014}, "sites": [["Hg", "4e", 0, 0, 0.1161], ["Cl", "4e", 0, 0, 0.3389]], "relaxed_in": "r²SCAN+rVV10", "starting_structure": "a measured one from the Crystallography Open Database"}, "notes_on_the_results": {"notes": ["Cohesive energy by AFQMC: 1.65 ± 0.14 eV per atom, from free atoms that are calculated in the same way, without zero-point motion.", "r²SCAN+rVV10 itself gives 1.77 eV per atom, so the correction by AFQMC is −0.12 ± 0.14.", "That correction is no more than its error, so it doesn't settle whether the two methods disagree.", "On the same structure, Hartree–Fock gives 0.80 eV per atom, and with the RPA's correlation on its orbitals it gives 1.42. The walk adds 0.23 to that, since the RPA overstates the free atoms' correlation more than the crystal's. So correlation gives 51 ± 4% of the cohesive energy."], "on_the_method": {"uncertainty_of_the_calculation": {"cohesive energy": "0.14 eV per atom"}}}, "run_times": {"this_calculation": ["Our DFT code, PBEsol ground state (4 atoms, 3×3×3 k-mesh): 8 s on 4 vCPUs (Intel Xeon).", "Our DFT code, free-projection AFQMC energy with its PBEsol orbitals, 2 runs (1 k-point): 4.4 min (4 atoms, 38 correlated electrons, 228 orbitals, statistical error of 1.1 meV per atom) and 26 min (8 atoms, 76 correlated electrons, 247 orbitals, statistical error of 0.9 meV per atom) on 32 vCPUs (Intel Xeon).", "Our DFT code, free-projection AFQMC energy with its PBEsol orbitals (4 atoms, 1 k-point, 38 correlated electrons, 124 orbitals, statistical error of 1.0 meV per atom): 5.3 min on 16 vCPUs (Intel Xeon)."]}}